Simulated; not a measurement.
{"material": "amorphous Si₆₆Ca₃₄ oxynitride with 26% N", "nominal_atomic_percent": {"Ca": 13.77, "N": 15.47, "O": 44.03, "Si": 26.73}, "how_its_cells_were_made": "The learned potential PET-MAD-S 1.6 cooled 6 melts of about 103 atoms (starting temperature 3500 to 4200 K) at 78 to 92 K/ps, with its pressure corrected to DFT's, to 45% of their starting temperature, and then to 300 K in a few ps. VASP, in r²SCAN+rVV10 without spin, then relaxed each glass's atoms and volume at 0 K. Springs kept the hot anions from pairing. So fast a quench leaves more disorder than a real glass has, and the composition may really crystallise or unmix.", "cells": 6, "density": {"method": "The volume that VASP's r²SCAN+rVV10 gave after the learned potential's quench.", "known_error": "It was 4% from the measured density (root mean square) in 45 oxide glasses and dense films.", "g_per_cm3": 2.83}, "thermal_conductivity": {"method": "Calculated by the harmonic theory of Allen and Feldman, in r²SCAN+rVV10 without spin, by our plane-wave PAW DFT code. That relaxed each cell's atoms again at its volume, to 0.003 eV/Å, and found its force constants by perturbation theory, at 500 eV and Γ. They were interpolated to 4×4×4 wavevectors, with the long-ranged forces of the Born charges. A mode's diffusivity sums its couplings to the others by the heat flux, and we gave that sum's delta function a Gaussian's standard deviation of 1.3 to 1.4 meV, which is four spacings of the lower half of the modes. The modes have Bose–Einstein statistics, and the structure is frozen at every temperature. Anharmonicity, the long free paths of sound waves, any electrons' heat and a film's interfaces are left out.", "known_error": "It usually reads low, and it failed its check on films. For about 55 bulk oxide glasses at room temperature, it gave a median 0.8 of the measured value, and 0.65 to 1.1 for eight in ten. About a quarter of those were measured as diffusivities, which we multiplied by our own heat capacities. For 19 oxide and nitride films the median was 0.8 too, but that range was 0.5 to 1.6, and it predicted the changes between one laboratory's films no better than assuming none. In–Zn and In–Ga–Zn oxides read 0.45 to 0.75, and no oxide of Hf or Zr could be checked. Other temperatures are nearly unchecked, and the cold values can be much lower still, as Si₃N₄'s was at 100 K.", "numerical_tests": "In tests on three to fourteen oxide cells each, other k-points, a higher cutoff or HSE06 moved the value at 300 K by under 2%. Twice the atoms moved Al₂O₃'s by 2%, and SiO₂'s by −1 ± 8%. VASP's force constants, with our own sum, agreed within 3% in two cells.", "at_300_k_w_per_m_k": 0.895, "its_standard_error_over_the_cells": 0.01, "by_cell_at_300_k_w_per_m_k": {"1": 0.895, "2": 0.912, "3": 0.913, "4": 0.905, "5": 0.839, "6": 0.909}, "thermal_diffusivity_at_300_k_mm2_per_s": 0.441, "by_temperature_w_per_m_k": {"100 K": 0.446, "150 K": 0.624, "200 K": 0.746, "250 K": 0.832, "300 K": 0.895, "400 K": 0.98, "500 K": 1.03, "600 K": 1.07}}, "minimum_thermal_conductivity": {"method": "Cahill and Pohl's formula, for comparison, with the speeds of sound from Voigt's averages of VASP's r²SCAN+rVV10 elastic constants. For those a learned potential proposed how the ions follow a strain.", "known_error": "For about 75 oxides and nitrides, the value at 300 K was a median 1.0 times the measured one, and 0.7 to 1.6 for eight in ten. Such cells' Young's moduli average about a fifth under the measured ones, so the speeds are probably a tenth low.", "longitudinal_and_transverse_speeds_km_per_s": [6.47, 3.58], "at_300_k_w_per_m_k": 1.1, "at_high_temperature_w_per_m_k": 1.4}, "thermodynamics": {"method": "Our harmonic sums over the same r²SCAN+rVV10 modes of our DFT code, at constant volume.", "known_error": "They weren't checked against measurements. They leave out anharmonicity, expansion, the glass transition and the configurational entropy.", "heat_capacity_j_per_g_k": {"100 K": 0.263, "150 K": 0.414, "200 K": 0.537, "250 K": 0.636, "300 K": 0.718, "400 K": 0.837, "500 K": 0.915, "600 K": 0.967}, "vibrational_entropy_at_300_k_j_per_k_and_mole_of_atoms": 15.3, "zero_point_energy_mev_per_atom": 93.2}, "vibrations": {"method": "Our sums over the same harmonic r²SCAN+rVV10 modes and Allen–Feldman diffusivities of our DFT code, with the cells pooled. A participation ratio is 1 where all atoms share a mode's energy equally.", "known_error": "They weren't checked against measurements. In four cells of various glasses, VASP's wavenumbers agreed within about 5 cm⁻¹ (root mean square). So small a cell describes the lowest band poorly, and overstates a localised mode's participation ratio.", "columns": ["per cent of the modes", "their mean diffusivity in mm²/s", "per cent of the conductivity at 300 K", "their mean participation ratio at Γ", "per cent of the infrared intensity at Γ, by the Born charges of every cell"], "by_wavenumber_per_cm": {"0 to 100": [5.2, 0.882, 16.0, 0.29, 0.9], "100 to 200": [14.7, 0.592, 29.5, 0.34, 3.2], "200 to 300": [14.4, 0.484, 22.0, 0.42, 4.9], "300 to 400": [12.9, 0.376, 13.7, 0.45, 5.9], "400 to 500": [12.1, 0.328, 9.7, 0.43, 9.2], "500 to 600": [6.9, 0.236, 3.4, 0.34, 5.4], "600 to 700": [5.3, 0.176, 1.5, 0.27, 3.4], "700 to 800": [5.6, 0.161, 1.2, 0.23, 6.9], "800 to 900": [5.8, 0.134, 0.8, 0.16, 16.0], "900 to 1000": [7.3, 0.187, 1.1, 0.17, 23.2], "1000 to 1100": [6.3, 0.215, 0.8, 0.15, 14.4], "1100 to 1200": [3.0, 0.179, 0.2, 0.08, 5.5], "1200 to 1300": [0.5, 0.05, 0.0, 0.02, 1.1]}}, "dielectric_response": {"method": "Perturbation theory in r²SCAN+rVV10 by our DFT code, on a shifted 2×2×2 mesh, with the ions' part from the harmonic modes at Γ. One soft mode can dominate that part in a cell, so these are medians over every cell.", "known_error": "These weren't themselves checked against measurements. In 356 oxide cells both constants were a median 2% above those of a method in VASP, whose static constant erred by about 25% against measured oxides. That one was 1.6 to 1.8 times too high for five of nine films with much La or Zr, and only 0.4 to 0.6 of the four highest measured constants, those of Nb₂O₅, SrTa₂O₆, LaLuO₃ and a bismuth borate.", "electronic_dielectric_constant": 2.97, "static_dielectric_constant": 9.5, "mean_born_charges_e": {"Ca": 2.39, "N": -2.17, "O": -1.86, "Si": 3.08}}, "run_times": ["r²SCAN+rVV10 relaxation, perturbation theory with a field and Allen–Feldman sums in our DFT code, 6 runs (101 to 106 atoms): 401 to 526 s each on 16 vCPUs (AMD EPYC)."]}